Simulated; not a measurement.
{"formula": "TaNb6Ru5", "space_group": "Cmmm", "property": "magnetic ground state among collinear orders", "method": {"name": "r²SCAN", "program": "dft", "known_error": "On metals with no moment on V to Ni or in an f shell in our tests, it told rightly whether a magnet has a net moment or is an antiferromagnet in 4 of 7, gave moments to 7 of 18 that have no magnetic order, and made weak magnets' moments several times too large. Its competing phases and elements may have used any of our builds. Put on one zero, their energies agreed within 0.13 meV per atom in nine of ten, but about one magnetic run in fifty ended in another state."}, "notes": ["The moments are spins alone, and a site's is that within a sphere whose radius is about 0.4 of its atom's shortest bond.", "A label such as Ru1 counts that element's sites, in the structure's order.", "The values with spin–orbit coupling rest on a further run, with no atom moved and the spins started along c. All the others leave it out.", "The polarisation is averaged over about 0.1 eV."], "caution": "Some of these results are doubtful; see the notes after them.", "values": {"magnetic_order": "ferromagnetic", "kind_of_order_is_decided_in_this_method": false, "net_moment_μB_per_formula_unit": 0.53, "magnetisation_T": 0.032, "site_moments_μB": {"Ru1": 0.1, "Ru2": 0.06, "Ru3": 0.17}, "spin_polarisation_at_fermi_level_percent": 20, "with_spin_orbit": {"net_spin_moment_μB_per_formula_unit": 0.0}, "without_it_on_the_same_k_points": {"net_spin_moment_μB_per_formula_unit": 0.08}, "list_of_orders": [{"order": "parallel spins", "energy_meV_per_magnetic_atom": 0}, {"order": "no moments", "energy_meV_per_magnetic_atom": 1.5}]}, "structure": {"cell": {"a": 4.477, "b": 13.502, "c": 6.381}, "sites": [["Ta", "2a", 0, 0, 0], ["Nb", "4l", 0, 0.5, 0.2519], ["Nb", "8n", 0, 0.1654, 0.2497], ["Ru", "2d", 0, 0, 0.5], ["Ru", "4i", 0, 0.3292, 0], ["Ru", "4j", 0, 0.3316, 0.5]], "relaxed_in": "r²SCAN", "starting_structure": "a calculated one from the Alexandria database"}, "ground_state": {"method": "r²SCAN", "program": "dft", "energy_above_hull_meV_per_atom": 74}, "notes_on_the_results": {"notes": ["By their coarse meshes of k-points, the list's energies can be several meV off.", "The crystal's relaxation began in space group P2/m with 12 atoms in the primitive cell, and ended within 0.03 Å of the higher symmetry of space group Cmmm.", "The magnetic order is undecided, since the lowest states are too close to rank with confidence. One of them has no moments, and the values are for another. DFT often gives a metal weak moments that the real one lacks, so this one's may not be real.", "This is the lowest state found from 14 collinear starts. The list's distances and energies, per magnetic atom, are from rougher runs with fewer k-points, on the structure relaxed from parallel spins. With the two compared states relaxed and with the full k-points, the best other state lies 0.5 meV per magnetic atom higher. The atoms that count as magnetic here are 3/5 of the Ru.", "Its states at the Fermi level have no value with spin–orbit coupling, since the ground state and the further runs with it and without it don't all have the same net moment, which may or may not be the coupling's doing.", "The moments vanish in a run with spin–orbit coupling, so the magnetic order that is given may exist only without it."]}}